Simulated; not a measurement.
{"formula": "RbNa2LaBr6", "space_group": "R3", "property": "effective masses", "method": {"name": "r²SCAN+rVV10 without spin–orbit coupling or phonons, as the bare bands' conductivity masses, averaged over each edge's carriers at 300 K", "program": "The DFT code and BoltzTraP2 26.3.1"}, "notes": ["A carrier's mass is the harmonic mean over directions.", "The distance to the next band is the least at one k-point, among the states within 0.1 eV of the edge.", "A density-of-states mass gives the effective density of states at 300 K, and can lie under the conductivity mass where a band isn't parabolic.", "Values are capped at 50 mₑ. A heavier mass is only rough, and the interpolation's noise can make it far too light.", "Coordinates of k are in the reciprocal axes of the conventional cell.", "The remaining notes are on the crystal's structure and ground state.", "The gap of a halide in r²SCAN+rVV10 is typically 25 to 35% too narrow, by our tests."], "caution": "Some of these results are doubtful; see the notes after them.", "values": {"electron_mass_mₑ": "over 50", "electron_masses_by_direction_mₑ": {"in the ab plane": "over 50", "along c": "over 50"}, "electron_density_of_states_mass_mₑ": 44, "effective_density_of_conduction_states_at_300_K_per_cm3": 7.3e+21, "conduction_bottom_at": "Γ", "distance_to_the_next_conduction_band_eV": 0.04, "hole_mass_mₑ": 7.5, "hole_masses_by_direction_mₑ": {"in the ab plane": 5.6, "along c": 22}, "hole_density_of_states_mass_mₑ": 15, "effective_density_of_valence_states_at_300_K_per_cm3": 1.5e+21, "valence_top_at": "near k = (0, 0.38, 0.58)", "distance_to_the_next_valence_band_eV": 0.0}, "structure": {"cell": {"a": 7.615, "c": 20.418}, "sites": [["Rb", "3a", 0, 0, 0], ["Na", "3a", 0, 0, 0.207], ["Na", "3a", 0, 0, 0.7208], ["La", "3a", 0, 0, 0.525], ["Br", "9b", -0.0059, 0.319, 0.1241], ["Br", "9b", 0.0902, 0.7444, 0.2878]], "relaxed_in": "r²SCAN+rVV10", "starting_structure": "a calculated one from the Alexandria database"}, "ground_state": {"method": "r²SCAN+rVV10", "program": "dft", "energy_above_hull_meV_per_atom": 62, "magnetic_order": "none"}, "notes_on_the_results": {"notes": ["The conduction band comes within 0.02 eV of its bottom at a point near k = (0, 0.38, 0.58) too.", "Electrons, whose edge lies at Γ: 1600 mₑ in the ab plane and 5100 along c, with a harmonic mean of 2100. Their band comes within 0.02 eV of that edge at a point near k = (0, 0.38, 0.58), where the gap counts as direct. Their density-of-states mass, with all bands and valleys, is 44.0 mₑ. At the edge's own wavevector, the next band lies 0.04 eV higher. Among the states within 0.1 eV of the edge, that vertical distance is no smaller.", "With spin–orbit coupling the conduction bottom is at a point near k = (0, 0.08, 0.92), so the electrons' masses may differ from these.", "With spin–orbit coupling the valence top is at Γ, so the holes' masses may differ from these."], "on_the_method": {"known_error": "We have no test on bands as narrow as its electrons' and holes', whose masses depend strongly on the functional, and whose real carriers often hop as small polarons."}}, "run_times": {"this_property": ["r²SCAN+rVV10 single point with band energies, 2 runs (10 atoms, 3×3×3 k-mesh): 10 s (bands at 1 k-point) and 24 s (bands at 35 k-points) on 4 vCPUs (Intel Xeon).", "r²SCAN+rVV10 single point with band energies, 4 runs (10 atoms, 3×3×3 k-mesh): from 12 s (bands at 56 k-points) to 51 s (bands at 320 k-points) on 16 vCPUs (Intel Xeon), summing to 1.9 min.", "BoltzTraP2, band interpolation and Boltzmann transport (10 atoms, 15 bands, 300 irreducible k-points): 6 s on 4 vCPUs (AMD EPYC).", "Together these used 33 vCPU-minutes."]}}